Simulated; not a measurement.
{"formula": "SrGdAgTe3", "space_group": "Cmcm", "property": "orbital make-up of the electronic states", "method": {"name": "r²SCAN+rVV10, with Löwdin's projections of the states", "program": "our DFT code", "known_error": "In our tests on 61 crystals, our DFT code and VASP agreed within 0.05 eV on a centre and 1 point on a share nine times in ten, but another choice of orbitals often changes a share by 10 to 60% of itself, and typically moves a centre by 0.1 eV, or by 0.3 for an early metal's d and 0.7 for a metal's p."}, "notes": ["Our DFT code projects the states on free atoms' orbitals, made orthogonal by Löwdin's method, and our own script averages over energy, so counts and shares are approximate.", "A shell's centre is the mean energy of the middle 80% of its filled states, over all its element's atoms, and its marks are the means around their 10% and 90% points. Its count includes its share of the bonds, so a formally empty shell has one too.", "r²SCAN puts Gd's filled 4f states about 3 eV too high, and its empty ones too low.", "Energies are from the valence-band top, and states are counted down to −12 eV, or −17 for Gd 5d, Te 5s and Te 5p. A shell may have gaps between its marks, so its centre is a mean and needn't be a level. Weight in a distant band can pull a mark far out, and the centre too.", "The shares of the highest filled and the lowest empty state are means over any states that are degenerate with them. Those within 0.3 eV can differ, since a flatter band nearby can outweigh that state.", "The rest of the states lies in shells that aren't named, such as most elements' outer s, or in no orbital, as between the atoms. Most metals' empty p shells aren't projected on, so their neighbours' counts and shares take in part of that weight.", "The empty d shell of Sr is projected on for the shares, and not for the counts.", "The d shells of Sr and Gd are wide enough to take in part of the neighbours' states, so their weight in the filled states can be too high.", "These states are calculated without spin–orbit coupling, which would split Gd 4f and Te 5p.", "The remaining notes are on the crystal's structure and ground state.", "Without spin–orbit coupling, a narrow gap in r²SCAN+rVV10 of a compound of Sb, Te, Hg or Tl can be too wide as well as too narrow.", "With spin–orbit coupling a gap in r²SCAN+rVV10 is usually too narrow, so it needn't be nearer the real one than the gap without.", "r²SCAN+rVV10 can choose the wrong magnetic order, or give one to a crystal that really has none."], "caution": "The crystal's structure or ground state is in some doubt; see the notes after the results.", "structure": {"cell": {"a": 4.423, "b": 14.693, "c": 11.404}, "sites": [["Ag", "4c", 0, 0.4725, 0.25], ["Sr", "4c", 0, 0.7595, 0.25], ["Gd", "4a", 0, 0, 0], ["Te", "4c", 0, 0.0896, 0.25], ["Te", "8f", 0, 0.3566, 0.0576]], "relaxed_in": "r²SCAN+rVV10", "starting_structure": "a calculated one from the Alexandria database"}, "values": {"filled_shells": {"Ag 4d": {"electrons_per_atom": 9.9, "centre_eV": -4.41, "lower_mark_eV": -4.8, "upper_mark_eV": -2.6}, "Gd 5d": {"electrons_per_atom": 1.9, "centre_eV": null, "lower_mark_eV": null, "upper_mark_eV": -1.1}, "Gd 4f": {"electrons_per_atom": 7.1, "centre_eV": -5.5, "lower_mark_eV": -5.5, "upper_mark_eV": -5.5}, "Te 5s": {"electrons_per_atom": 1.8, "centre_eV": -10.83, "lower_mark_eV": -11.2, "upper_mark_eV": -9.0}, "Te 5p": {"electrons_per_atom": 4.9, "centre_eV": -2.27, "lower_mark_eV": -4.3, "upper_mark_eV": -0.8}}, "shares_within_0.3_eV_of_the_valence_band_top_percent": {"Te 5p": 80, "Ag 4d": 9, "Gd 4f": 4, "Gd 5d": 3, "Sr 4d": 2, "the rest": 2}, "shares_within_0.3_eV_of_the_conduction_band_bottom_percent": {"Gd 5d": 46, "Gd 4f": 28, "Sr 4d": 15, "Te 5p": 5, "Ag 4d": 1, "the rest": 6}, "shares_of_the_highest_filled_state_percent": {"Te 5p": 82, "Ag 4d": 8, "Gd 4f": 5, "Sr 4d": 2, "Te 5s": 1, "the rest": 3}, "shares_of_the_lowest_empty_state_percent": {"Gd 5d": 62, "Sr 4d": 22, "Te 5p": 5, "Ag 4d": 2, "Te 5s": 1, "the rest": 7}}, "ground_state": {"method": "r²SCAN+rVV10", "program": "our DFT code", "energy_above_hull_meV_per_atom": 0, "magnetic_order": "antiferromagnetic", "kind_of_order_is_decided_in_this_method": false}, "notes_on_the_results": {"notes": ["Part of Gd 5d lies far down, among the s bands, which pull its lower mark down to −9.3 eV, and can pull its centre too, which comes out at −2.95 eV, so neither is given as a value.", "The remaining notes are on the crystal's structure and ground state.", "The magnetic order is undecided, since the lowest states are too close to rank with confidence.", "The gap depends on the order: in r²SCAN+rVV10 and on the same k-points, another state, with a net moment of 7.0 μB per formula unit, has a gap that is 0.29 eV narrower.", "The ground state's band edges weren't searched for again with spin–orbit coupling, so its gap with that may be too wide."]}, "run_times": {"this_property": ["Our DFT code, r²SCAN+rVV10 single point with density of states, 2 runs (24 atoms, 36 k-points, 280-point k-mesh for the density of states, spin-polarised): 7.5 to 7.9 min each on 16 vCPUs (Intel Xeon).", "Of these, the runs added for the analysis of the shells (methods run: r²SCAN+rVV10) used 2.0 vCPU-hours.", "Of these, the runs added for the analysis of the band edges (methods run: r²SCAN+rVV10) used 2.1 vCPU-hours.", "A calculation may also rest on runs that weren't added for it."]}}